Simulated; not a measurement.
{"material": "perovskite SrTiO₃ with 1 Ba for Sr in 4 formula units, as a (110) film at 0% biaxial strain", "wanted": "its permittivity, soft modes and gap, as a capacitor's dielectric", "series": ["perovskite SrTiO₃ with 1 Ba for Sr in 4 formula units, as a (hkl) film at 0% biaxial strain: the film's plane changes", "perovskite SrTiO₃ with n times 1 Ba for Sr, with its cations in a quasi-random order, as a (110) film at 0% biaxial strain: the share changes", "perovskite SrTiO₃ with 1 Ba for Sr in 4 formula units, as a (110) film under biaxial strain: the strain changes", "perovskite SrTiO₃ with n times 1 Ba for Sr, in the lowest arrangement found, as a (110) film at 0% biaxial strain: the share changes"], "method": "Plane-wave PAW DFT in VASP 6.6.1 (a patched build, r10), at 0 K and without spin, in a neutral periodic cell, Sr₃BaTi₄O₁₂. It has a cutoff of 600 eV, mostly the GW potentials, a correction for Pulay stress, and 16 k-points, moved a quarter of a step off Γ. The learned potential PET-MAD searched for distortions from 33 shaken starts, and PBEsol relaxed its lowest 2 minima and went on from the lowest. Each functional relaxed the atoms and the lattice itself, and went on downhill wherever a vibration at Γ was unstable, alone or with a strain, whose stiffness was taken from the learned potential. So only distortions with this cell's period were tried. The film is a bulk cell with no surfaces, which can stretch and shear out of its plane. Its strain is counted from the stress-free cell's lattice in the same functional, made cubic at its own volume, and is positive in tension. Force constants are by central differences: along all 57 directions in PBEsol, and along the soft and polar ones (11 in r²SCAN+rVV10 and 12 in the LDA) in the others, with PBEsol's between the rest. Optical permittivities and Born charges are by perturbation theory, which VASP doesn't have for meta-GGAs. So each permittivity that is labelled r²SCAN+rVV10 has that functional's structure and forces, but PBEsol's optical part and Born charges on that structure. For fields of 1 MV/cm, the atoms are relaxed at fixed strain under the field's forces on their zero-field Born charges, with the symmetry that the field leaves. Gaps are on a finer mesh through Γ. A hybrid's is for the r²SCAN+rVV10 structure, as PBEsol's gap there plus the hybrid's change from it on a coarse mesh. The dielectric-dependent hybrid is PBE0 with its share of exact exchange set to 1 over PBEsol's mean optical permittivity there.", "definitions": "Permittivities are relative and at fixed strain, for one domain with classical ions at 0 K, and have no part from moving walls, hopping defects or carriers. a, b and c are the conventional axes of the ideal perovskite structure, as this cell deforms them. Where it shears them, values along a, b and c are along the three perpendicular directions that lie nearest to them. A mean is a third of the trace. A numerical range is for every force constant being 0.1 eV/Å² stiffer or softer, and a permittivity is given as over a value where a direction that carries a dipole is too flat to resolve. The permittivity between two fields is the change in electric displacement over the change in field, each applied to the relaxed cell. An axis's soft mode is the lowest transverse vibration that gives at least a tenth of the ions' permittivity along it, or else the one that gives most. Where several give about a tenth, a slight change in the forces can change which that is. Even with no strain, a film's plane can split equal vibrations, and so their share. A negative frequency is an imaginary one. A polar distortion is one that allows a polarisation which the ions on their ideal sites wouldn't, and may be only a dopant's off-centring. Shifts are from the nearest ideal sites, less the anions' mean shift. Their polarisation has no part from the electrons, and includes that of the atoms that move around a dopant or vacancy, which isn't ferroelectricity. Space groups hold within 0.012 Å, and coordinations are Hoppe's effective ones. A cell's framework is the bonds of the cations on Ti's sites, up to 1.3 times each one's mean length. The cell counts as its phase while it keeps most of the ideal framework's bonds, gains few others, and keeps roughly its shape, so it may be tilted, distorted, or rebuilt around a dopant.", "known_errors": ["Against measurements, where the first method is judged by marks that were set beforehand. In these checks alone, a cell with any polar distortion counts as having a 1/ε of 0, since none of the measured crystals is ferroelectric.", "1/ε of titanates and KTaO₃ at room temperature, in r²SCAN+rVV10, PBEsol and the LDA: 5 values are off by a mean 46%, 61% and 32%, or with signs −43%, −61% and −12% (mark 20%). That misses. Scored again afterwards, with each polar cell's own permittivity: 5 values are off by a mean 36%, 42% and 32%, or with signs −33%, −41% and −12%.", "1/ε of rutile, titanates and BaZrO₃ under 50 K, in r²SCAN+rVV10, PBEsol and the LDA: 6 values are off by a mean 32%, 49% and 31%, or with signs −27%, −49% and −2.7% (mark 20%). That misses.", "1/ε between undoped oxides or their axes, in r²SCAN+rVV10, PBEsol and the LDA: 20 changes are off by 23%, 24% and 26% of their mean size (mark 50%); the sign is right in 20, 20 and 20 of 20 (mark 80%). That passes. Scored again afterwards, with each polar cell's own permittivity: 20 changes are off by 24%, 26% and 26% of their mean size; the sign is right in 20, 19 and 20 of 20.", "1/ε with doping or alloying, in rutile, perovskites and MgO, where Al in rutile has only a sign, in r²SCAN+rVV10, PBEsol and the LDA: 7 changes are off by 132%, 122% and 136% of their mean size (mark 50%); the sign is right in 8, 5 and 7 of 10 (mark 80%). That misses. Scored again afterwards, with each polar cell's own permittivity: 7 changes are off by 62%, 72% and 63% of their mean size; the sign is right in 8, 6 and 7 of 10.", "Whether a crystal, alloy or strained film is ferroelectric when cold, in r²SCAN+rVV10, PBEsol and the LDA: it's right in 17, 15 and 17 of 19 (mark 80%). That passes.", "Anatase's soft mode under strain, with no measurement on strained rutile, in r²SCAN+rVV10, PBEsol and the LDA: 3 changes are off by 113%, 121% and 62% of their mean size (mark 50%); the sign is right in 3, 3 and 3 of 3 (mark 100%). That misses.", "SrTiO₃'s permittivity between ±1 MV/cm at room temperature, from a fit that is probably extrapolated, and which of two directions in rutile a field lowers more, in r²SCAN+rVV10, PBEsol and the LDA: 1 value is off by 39%, 54% and 17%, or with signs 39%, 54% and 17% (mark 30%); the sign is right in 1, 1 and 1 of 1 (mark 100%). That misses.", "Undoped oxides' soft modes at room temperature, in r²SCAN+rVV10, PBEsol and the LDA: 11 values are off by a mean 17%, 27% and 15%, or with signs −14%, −27% and −9% (mark 15%). That misses.", "Lattice constants from rutile to RuO₂, IrO₂ and SnO₂, in r²SCAN+rVV10, PBEsol and the LDA: 6 changes are off by 10%, 17% and 16% of their mean size (mark 20%); the sign is right in 6, 6 and 6 of 6 (mark 100%). That passes.", "Undoped oxides' lattice constants at room temperature, in r²SCAN+rVV10, PBEsol and the LDA: 12 values are off by a mean 0.2%, 0.3% and 1.2%, or with signs −0.2%, −0.3% and −1.2% (mark 0.5%). That passes.", "Undoped oxides' optical permittivity, which for the first method is PBEsol's on its structure, in r²SCAN+rVV10, PBEsol and the LDA: 7 values are off by a mean 15%, 16% and 15%, or with signs 15%, 16% and 15% (mark 10%). That misses.", "Undoped oxides' gaps, mostly optical ones, in HSE06, the dielectric-dependent hybrid, r²SCAN+rVV10, PBEsol and the LDA: 18 values are off by a mean 8%, 6%, 29%, 42% and 40%, or with signs −2.6%, 3.0%, −29%, −42% and −40% (mark 10%); 11 changes are off by 38%, 20%, 38%, 48% and 43% of their mean size (mark 50%); the sign is right in 10, 11, 10, 9 and 10 of 11 (mark 80%). That passes.", "Undoped SrTiO₃ is slightly ferroelectric here in r²SCAN+rVV10 and PBEsol, but not in the LDA, so a change that undoes this can raise its permittivity. The real crystal isn't polar even when cold, because of its ions' quantum motion, which is left out here.", "A ferroelectric cell's permittivity is that of one frozen domain. So a dopant or strain that makes it more polar can lower it here, and yet raise it at room temperature, by bringing the Curie point nearer. No such permittivity has a check against measurements.", "A finer k-mesh moved a soft mode's force constant by up to 0.1 eV/Å² in rutile, anatase and SrTiO₃, which is about 3% of a permittivity of 100, and 30% of one of 1,000. Equivalent axes can differ by as much. Four cases were repeated whole on finer meshes, which moved their gaps by under 1%.", "In the first 63 repeats in Quantum ESPRESSO, with other potentials, PBEsol's 1/ε differed by a median 3%. Soft crystals differed more: KTaO₃'s permittivity was about 330 here and 2,500 there, and BaO's 109 and 75.", "A doped cell is one arrangement, and not an average over them. So the arrangement, and the cell's shape, can decide the sign of a change, and of a trend with the share.", "The learned potential slightly favours polar forms. Of the first 135 cells that were searched again from another seed, two ended lower, by 1 and 4 meV per formula unit. "], "doubts": ["Some of these results are doubtful; see the notes after them."], "static_permittivity_normal_to_the_film": {"r²SCAN+rVV10": 145, "PBEsol": 127, "LDA": 296}, "static_permittivity_along_a_b_c": {"r²SCAN+rVV10": [189, 189, 223], "PBEsol": [167, 167, 195], "LDA": [382, 382, 493]}, "mean_static_permittivity": {"r²SCAN+rVV10": 200, "PBEsol": 177, "LDA": 419}, "principal_static_permittivities": {"r²SCAN+rVV10": [108, 233, 260], "PBEsol": [95.7, 208, 227], "LDA": [247, 468, 540]}, "optical_permittivity_along_a_b_c": {"PBEsol on the r²SCAN+rVV10 structure": [6.18, 6.18, 6.23], "PBEsol": [6.13, 6.13, 6.18], "LDA": [6.32, 6.32, 6.34]}, "normal to the film": {"static_permittivity's_numerical_range": {"r²SCAN+rVV10": [136, 155], "PBEsol": [120, 136], "LDA": [262, 344]}, "permittivity_between_fields_of_±1_MV_per_cm": {"r²SCAN+rVV10": 314, "PBEsol": 333, "LDA": 282}, "polarisation_gained_in_each_field_uC_per_cm2": {"r²SCAN+rVV10": [46.97, 8.41], "PBEsol": [50.89, 7.95], "LDA": [37.99, 11.79]}, "energy_stored_in_each_field_J_per_cm3": {"r²SCAN+rVV10": [3.51, 3.73], "PBEsol": [3.18, 3.6], "LDA": [4.74, 4.73]}}, "soft_mode_along_a_b_c_per_cm": {"r²SCAN+rVV10": [92, 92, 92], "PBEsol": [90, 90, 90], "LDA": [65, 65, 65]}, "its_share_of_the_ions'_permittivity": {"r²SCAN+rVV10": [0.13, 0.13, 0.71], "PBEsol": [0.1, 0.1, 0.56], "LDA": [0.11, 0.11, 0.87]}, "the_cell's_lowest_and_highest_optical_vibration_per_cm": {"PBEsol": [36, 813]}, "gap_eV": {"r²SCAN+rVV10": 2.41, "PBEsol": 2.04, "LDA": 1.9, "HSE06": 3.52, "dielectric-dependent hybrid": 3.46}, "dielectric-dependent_hybrid's_share_of_exact_exchange": 0.161, "space_group": {"r²SCAN+rVV10": "Pm, with a polar distortion", "PBEsol": "Pm, with a polar distortion", "LDA": "Pm, with a polar distortion"}, "a_b_c_A": {"r²SCAN+rVV10": [3.925, 3.925, 3.924], "PBEsol": [3.919, 3.919, 3.918], "LDA": [3.88, 3.88, 3.879]}, "angles_deg": {"r²SCAN+rVV10": [89.9, 89.9, 90.0], "PBEsol": [89.9, 89.9, 90.0], "LDA": [90.0, 90.0, 90.0]}, "volume_per_formula_unit_A3": {"r²SCAN+rVV10": 60.47, "PBEsol": 60.18, "LDA": 58.4}, "mean_polar_shift_of_Ti_along_a_b_c_A": {"r²SCAN+rVV10": [-0.059, -0.059, -0.055], "PBEsol": [-0.066, -0.066, -0.061], "LDA": [-0.038, -0.038, 0.032]}, "polarisation_of_the_ions'_shifts_by_formal_charges_uC_per_cm2": {"r²SCAN+rVV10": 14.4, "PBEsol": 16.5, "LDA": 9.6}, "mean_angle_at_the_anions_that_join_octahedra_deg": {"r²SCAN+rVV10": 175.3, "PBEsol": 174.7, "LDA": 176.7}, "as_a_film": {"normal_along_a_b_c": [0.71, 0.71, 0.0], "mean_stress_in_the_plane_GPa": {"r²SCAN+rVV10": 0.1, "PBEsol": 0.2, "LDA": 0.1}, "energy_over_the_stress-free_cell_meV_per_formula_unit": {"r²SCAN+rVV10": 0.0, "PBEsol": 0.1, "LDA": 0.0}}, "what_explains_them_in_r²SCAN+rVV10": {"by_element": {"Ba": {"mean_bond_A": 2.797, "shortest_bond_A": 2.74, "coordination": 12.0, "largest_shift_A": 0.05, "mean_PBEsol_born_charge_along_a_b_c_e": [2.76, 2.76, 2.74]}, "Sr": {"mean_bond_A": 2.764, "shortest_bond_A": 2.69, "coordination": 11.9, "largest_shift_A": 0.08, "mean_PBEsol_born_charge_along_a_b_c_e": [2.57, 2.57, 2.57]}, "Ti": {"mean_bond_A": 1.952, "shortest_bond_A": 1.89, "coordination": 5.8, "largest_shift_A": 0.11, "mean_PBEsol_born_charge_along_a_b_c_e": [6.92, 6.92, 6.98]}, "O": {"largest_shift_A": 0.05, "mean_PBEsol_born_charge_along_a_b_c_e": [-3.18, -3.18, -3.2]}}, "framework's_bonds": {"ideal": 24, "lost": 0, "new": 0}, "valence_edge": {"over_the_mean_potential_at_the_oxygen_cores_eV": 122.19, "elements'_shares": {"O": 0.99}}, "conduction_edge": {"over_the_mean_potential_at_the_oxygen_cores_eV": 124.6, "elements'_shares": {"Ti": 0.92, "O": 0.05}}}, "changes": {"from": "perovskite SrTiO₃ with 1 Ba for Sr in 4 formula units, stress-free", "1000 over the mean static permittivity": {"r²SCAN+rVV10": 1.2, "PBEsol": 1.2, "LDA": 1.6, "methods_agree_on_the_sign": "yes"}, "the gap, in eV": {"r²SCAN+rVV10": 0.03, "PBEsol": 0.03, "LDA": 0.02, "HSE06": 0.03, "dielectric-dependent hybrid": 0.03, "methods_agree_on_the_sign": "too close to tell"}}, "r²SCAN+rVV10_structure": {"cell_A": [[3.927, 3.927, 0.008], [3.924, -3.924, 0.0], [0.0, 0.0, -7.848]], "fractional_positions": {"Ba": "0.9970 0.0000 0.5015", "Sr": "0.9937 0.0000 0.0027; 0.4929 0.5000 0.5034; 0.4935 0.5000 0.0026", "Ti": "0.9902 0.5000 0.7572; 0.9896 0.5000 0.2519; 0.4907 0.0000 0.7572; 0.4901 0.0000 0.2520", "O": "0.0038 0.5000 0.4968; 0.0074 0.5000 0.9978; 0.2575 0.2517 0.7513; 0.5037 0.0000 0.4968; 0.2571 0.2512 0.2442; 0.5043 0.0000 0.9978; 0.2575 0.7483 0.7513; 0.2571 0.7488 0.2442; 0.7533 0.2525 0.7530; 0.7533 0.7475 0.7530; 0.7537 0.2522 0.2426; 0.7537 0.7478 0.2426"}}, "notes_on_the_results": {"doubts": ["The functionals differ more than twofold on the static permittivity normal to the film.", "The dopants have one of several orientations to the film, the same at every strain. In the stress-free cell, PBEsol's permittivity is 111 normal to this plane, and 111 to 317 over the planes that are equivalent without dopants or distortions.", "In r²SCAN+rVV10, PBEsol and the LDA a field of 1 MV/cm seems to switch the cell to another polarisation or form, which may even lie slightly lower, so the permittivity between the fields includes that jump, and may not be reversible.", "In r²SCAN+rVV10, PBEsol and the LDA the cell is polar, so its permittivity may be a frozen ferroelectric's, and far from that at room temperature.", "In the LDA a vibration is so flat that the space group, and the directions of any tilts or polarisation, aren't settled."]}, "run_times": ["a search with the learned potential PET-MAD, 2 runs (20 atoms): 78 to 85 s each on 16 vCPUs (AMD EPYC, Intel Xeon).", "PBEsol relaxation in VASP, 5 runs (20 atoms): 156 to 312 s each on 16 vCPUs (AMD EPYC, Intel Xeon).", "PBEsol forces on displaced atoms in VASP, 8 runs (20 atoms): 679 to 1,280 s each on 16 vCPUs (AMD EPYC, Intel Xeon).", "r²SCAN+rVV10 relaxation in VASP, 3 runs (20 atoms): 584 to 1,219 s each on 16 vCPUs (AMD EPYC, Intel Xeon).", "PBEsol permittivity and Born charges by perturbation theory in VASP, 3 runs (20 atoms): 954 to 1,253 s each on 16 vCPUs (AMD EPYC, Intel Xeon).", "r²SCAN+rVV10 forces on displaced atoms in VASP, 7 runs (20 atoms): 598 to 1,093 s each on 16 vCPUs (AMD EPYC, Intel Xeon).", "r²SCAN+rVV10 relaxation under constant forces in VASP, 6 runs (20 atoms): 557 to 1,368 s each on 16 vCPUs (AMD EPYC, Intel Xeon).", "r²SCAN+rVV10 levels on a fine mesh in VASP (20 atoms): 357 s on 16 vCPUs (AMD EPYC).", "PBEsol relaxation under constant forces in VASP, 2 runs (20 atoms): 344 to 451 s each on 16 vCPUs (AMD EPYC, Intel Xeon).", "PBEsol levels on a fine mesh in VASP, 3 runs (20 atoms): 185 to 217 s each on 16 vCPUs (AMD EPYC).", "LDA relaxation in VASP, 2 runs (20 atoms): 547 to 728 s each on 16 vCPUs (AMD EPYC, Intel Xeon).", "LDA forces on displaced atoms in VASP, 3 runs (20 atoms): 162 to 790 s each on 16 vCPUs (AMD EPYC, Intel Xeon).", "LDA permittivity and Born charges by perturbation theory in VASP (20 atoms): 834 s on 16 vCPUs (AMD EPYC).", "LDA relaxation under constant forces in VASP, 2 runs (20 atoms): 249 to 644 s each on 16 vCPUs (AMD EPYC).", "LDA levels on a fine mesh in VASP (20 atoms): 148 s on 16 vCPUs (AMD EPYC).", "HSE06 single point in VASP, 2 runs (20 atoms): 311 to 500 s each on 32 vCPUs (AMD EPYC, Intel Xeon).", "dielectric-dependent hybrid single point in VASP (20 atoms): 361 s on 32 vCPUs (AMD EPYC)."]}